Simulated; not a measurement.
{"material": "amorphous SiO₂/largely crystalline HfO₂ with an oxide layer of 50% Cs and 50% Tl", "family": "dipole layers between amorphous silica and largely crystalline hafnia", "design": {"dopant": "Tl", "codopant": "Cs", "share": 50}, "added_cations_1e14_per_cm2": {"Cs": 3.63, "Tl": 3.63}, "method": "Learned potentials made this structure. NEP89 quenched the two films, and PET-MAD relaxed them, and then, with every mass set to 25 u, melted the middle of the stack at 5000 K, held it at 3200 K for 4.5 ps, cooled it to 1400 K in 9 ps and then to 100 K, and relaxed it. r²SCAN at 500 eV (PAW, Γ point, dipole correction) then relaxed it for up to 12 steps, towards 0.12 eV/Å. Atoms tagged 0 stayed where the potentials put them, and those tagged 2 moved as one body. The undoped stacks' and crystalline oxides' values were calculated beforehand in the DFT code, with the same PAW files. A threshold shift is the vacuum step of a blank, which is the same stack with a layer of HfO₂, less this stack's.", "check_against_measurements": "This method missed its check: for six elements, differences between mean shifts were 0.32 V off, where 0.25 was allowed and predicting no change gives 0.44. That supports a large change's direction, and not its size. The other quantities are unchecked. No measured shift was compared for Cs. No measured shift was compared for Tl.", "limits": "There is no silicon channel, gate metal or fixed charge, and the layer was put at the interface by hand. The potentials have no explicit long-range electrostatics. PET-MAD's energies favour large dipoles more than r²SCAN's do, so it probably exaggerates differences between layers. The slab's free faces can set its gap. The melt's height is fixed by an assumed volume for each oxide, which the added thickness mostly repeats.", "note": "This is one small glass. Its step scatters from glass to glass by 0.6 to 1.2 V, depending on the layer, so only the mean of many is a prediction. A state's shares are as the DFT code divides it among the atoms, and another division would give other shares.", "zero_of_the_shifts": "The blank only adds HfO₂ to HfO₂, which should shift nothing, yet its vacuum step lies 0.26 ± 0.05 V from that of the stack with no layer, for an unknown cause. So the zero of these shifts is unsure by about that much, and those from the blank were mostly more negative than the measured ones.", "threshold_shift_of_all_cells_V": {"mean": -1.722, "standard_error": 0.103, "cells": 122, "mean_from_the_stack_with_no_layer": -1.457}, "r2SCAN": {"vacuum_step_hafnia_less_silica_eV": 0.872, "slab_gap_eV": 2.223, "highest_filled_state_shares": {"Si": 0.0, "O": 0.59, "Hf": 0.05, "Cs": 0.0, "Tl": 0.36}, "lowest_empty_state_shares": {"Si": 0.26, "O": 0.7, "Hf": 0.0, "Cs": 0.02, "Tl": 0.02}, "threshold_shift_V": -2.352, "largest_force_left_eV_per_angstrom": 0.097, "dopants": {"Cs": {"effective_coordination_number": 6.24, "oxygen_bond_angstrom": 3.097, "share_of_its_oxygens_on_Si": 0.67, "share_of_its_oxygens_on_Hf": 0.48}, "Tl": {"effective_coordination_number": 3.87, "oxygen_bond_angstrom": 2.541, "share_of_its_oxygens_on_Si": 0.0, "share_of_its_oxygens_on_Hf": 1.0}}, "Si_O_Si_bridges": 46, "oxygens_on_one_Si": 4, "O_O_bonds": 0}, "structure_from_the_learned_potentials": {"cell_angstrom": [10.5, 10.5, 30.0], "elements": "Si O Si O O O O O O Si O O Si O O O Si O O O Si O O O Si O O O O O Si O Si Si Si Si Si Si O O O O O Si Si O O O Si O O Si O Si Si O O Si O Si O O O O Si O O O O O Si O O Hf O O O O O O O O Hf Hf O Hf O O Hf O O O O O O O O O Hf Hf Hf Hf Hf Hf Hf O Hf O O O O O Hf Hf Hf Hf O O O Hf O O O Hf O O O Hf O O O O O Hf Hf O O O O Hf O Hf O O O Cs O Tl Cs Tl Cs Cs O Tl O Tl", "tags": "001010011000010001111111000001010000111000110110110101100110010001101110211221221112112121212112221212111221111211212211222211222212122112121221111111111111", "positions_angstrom": [[4.132, 8.754, 6.088], [2.688, 8.373, 5.386], [7.848, 10.124, 12.239], [7.721, 10.191, 6.449], [8.136, 8.539, 12.417], [3.812, 10.216, 6.696], [1.936, 1.716, 6.206], [4.464, 0.678, 10.7], [3.03, 8.612, 13.185], [5.612, 3.394, 6.8], [0.353, 2.418, 8.296], [10.269, 0.332, 6.802], [8.254, 7.881, 8.624], [9.667, 2.68, 10.488], [8.756, 3.938, 8.058], [3.432, 5.638, 8.506], [9.342, 2.672, 8.89], [3.919, 3.171, 10.269], [1.919, 6.497, 12.289], [6.38, 2.424, 10.758], [3.224, 7.468, 12.035], [5.759, 5.003, 10.626], [6.408, 0.412, 12.717], [1.205, 6.166, 9.808], [0.407, 1.832, 6.758], [3.043, 1.366, 8.476], [9.001, 9.326, 8.606], [4.945, 4.82, 6.377], [0.233, 7.231, 5.708], [9.82, 6.457, 11.767], [9.237, 6.753, 6.146], [3.162, 7.758, 10.381], [8.638, 3.799, 6.432], [2.546, 6.866, 9.131], [3.883, 5.871, 6.951], [1.753, 7.31, 6.234], [0.777, 5.856, 11.318], [2.371, 9.266, 14.609], [1.843, 1.796, 10.767], [9.83, 2.774, 5.931], [2.514, 5.866, 6.056], [5.71, 3.415, 8.404], [0.398, 2.061, 12.814], [0.574, 2.684, 11.34], [7.04, 8.724, 6.23], [5.369, 4.385, 13.26], [9.076, 0.29, 13.077], [8.46, 1.379, 8.412], [5.472, 3.572, 9.988], [7.372, 10.453, 10.67], [4.424, 7.41, 6.976], [8.303, 7.086, 11.654], [5.634, 8.903, 5.426], [5.714, 5.499, 12.217], [6.062, 0.878, 11.123], [9.16, 6.843, 7.769], [8.917, 5.226, 5.718], [3.29, 1.706, 10.018], [7.974, 7.326, 10.098], [3.354, 1.25, 6.907], [6.888, 8.104, 7.752], [0.89, 4.254, 11.598], [7.098, 3.296, 6.135], [4.581, 2.198, 6.396], [8.854, 0.055, 7.562], [1.184, 10.23, 13.909], [3.552, 10.11, 15.381], [1.863, 7.658, 7.853], [7.248, 6.124, 12.386], [4.654, 6.77, 12.284], [10.487, 0.837, 13.827], [8.114, 7.74, 5.483], [9.039, 1.526, 24.56], [6.996, 1.485, 18.788], [4.922, 5.303, 20.347], [6.23, 1.524, 24.61], [9.04, 5.028, 24.557], [7.862, 8.367, 20.979], [1.3, 3.275, 22.798], [3.796, 8.525, 24.561], [5.331, 0.066, 19.324], [0.438, 3.671, 17.212], [1.23, 8.293, 17.861], [10.334, 10.273, 24.186], [7.868, 5.034, 20.962], [3.77, 3.399, 20.405], [3.79, 1.531, 24.556], [2.958, 9.645, 18.472], [7.668, 1.526, 23.087], [4.937, 8.274, 20.353], [3.831, 6.774, 22.601], [2.467, 5.023, 20.967], [9.046, 8.527, 24.56], [7.942, 3.515, 18.812], [10.248, 5.058, 19.928], [3.787, 5.029, 24.561], [6.229, 5.024, 24.611], [3.825, 3.282, 22.601], [6.497, 4.883, 19.198], [5.084, 6.775, 24.186], [4.527, 10.152, 17.236], [2.419, 5.026, 23.085], [9.12, 3.269, 20.449], [9.064, 6.793, 20.414], [3.526, 6.784, 20.481], [6.55, 3.276, 22.797], [10.337, 6.775, 24.182], [10.388, 2.179, 19.399], [2.789, 3.707, 18.714], [5.486, 2.95, 19.44], [7.81, 1.743, 20.804], [9.076, 3.274, 22.603], [1.218, 5.006, 18.579], [10.326, 1.647, 17.418], [7.667, 5.026, 23.086], [3.682, 10.088, 20.407], [9.079, 10.274, 22.602], [0.981, 5.026, 24.608], [0.384, 10.148, 17.533], [6.647, 8.669, 19.345], [0.98, 1.524, 24.614], [6.236, 8.527, 24.612], [6.554, 10.274, 22.794], [5.08, 3.276, 24.184], [5.753, 8.634, 17.373], [0.498, 6.417, 17.259], [6.555, 6.777, 22.8], [5.087, 10.274, 24.185], [1.304, 10.276, 22.798], [3.83, 10.272, 22.603], [7.559, 6.771, 18.959], [9.08, 6.777, 22.6], [2.533, 6.748, 18.72], [2.423, 8.527, 23.086], [2.416, 1.526, 23.087], [3.005, 1.491, 20.842], [5.819, 5.077, 17.378], [1.306, 6.777, 22.792], [7.824, 10.135, 18.864], [10.33, 3.274, 24.187], [8.422, 1.572, 17.286], [7.672, 8.526, 23.088], [0.987, 8.524, 24.609], [2.476, 8.539, 21.0], [10.221, 1.456, 15.251], [1.542, 5.177, 14.846], [5.659, 1.259, 17.06], [8.932, 5.2, 16.756], [8.49, 9.142, 16.081], [4.987, 6.694, 15.921], [7.325, 2.689, 14.755], [3.647, 2.006, 13.541], [10.391, 7.86, 19.372], [10.226, 10.264, 20.396], [1.769, 8.252, 15.707], [4.231, 3.363, 16.821]]}, "structure_after_r2SCAN": {"cell_angstrom": [10.5, 10.5, 30.0], "elements": "Si O Si O O O O O O Si O O Si O O O Si O O O Si O O O Si O O O O O Si O Si Si Si Si Si Si O O O O O Si Si O O O Si O O Si O Si Si O O Si O Si O O O O Si O O O O O Si O O Hf O O O O O O O O Hf Hf O Hf O O Hf O O O O O O O O O Hf Hf Hf Hf Hf Hf Hf O Hf O O O O O Hf Hf Hf Hf O O O Hf O O O Hf O O O Hf O O O O O Hf Hf O O O O Hf O Hf O O O Cs O Tl Cs Tl Cs Cs O Tl O Tl", "tags": "001010011000010001111111000001010000111000110110110101100110010001101110211221221112112121212112221212111221111211212211222211222212122112121221111111111111", "positions_angstrom": [[4.132, 8.754, 6.088], [2.688, 8.373, 5.386], [7.698, 10.087, 12.083], [7.721, 10.191, 6.449], [8.041, 8.529, 12.33], [3.812, 10.216, 6.696], [1.936, 1.716, 6.206], [4.314, 0.683, 10.687], [2.853, 8.654, 13.035], [5.612, 3.394, 6.8], [0.353, 2.418, 8.296], [10.269, 0.332, 6.802], [8.254, 7.881, 8.624], [9.594, 2.693, 10.477], [8.756, 3.938, 8.058], [3.432, 5.638, 8.506], [9.342, 2.672, 8.89], [3.843, 3.206, 10.226], [1.948, 6.43, 12.226], [6.265, 2.393, 10.752], [3.19, 7.474, 11.991], [5.72, 5.028, 10.559], [6.267, 0.326, 12.63], [1.185, 6.176, 9.768], [0.407, 1.832, 6.758], [3.043, 1.366, 8.476], [9.001, 9.326, 8.606], [4.945, 4.82, 6.377], [0.233, 7.231, 5.708], [9.809, 6.49, 11.737], [9.237, 6.753, 6.146], [3.154, 7.773, 10.337], [8.638, 3.799, 6.432], [2.546, 6.866, 9.131], [3.883, 5.871, 6.951], [1.753, 7.31, 6.234], [0.759, 5.867, 11.282], [2.015, 9.227, 14.405], [1.744, 1.826, 10.718], [9.83, 2.774, 5.931], [2.514, 5.866, 6.056], [5.71, 3.415, 8.404], [0.306, 2.106, 12.793], [0.496, 2.706, 11.329], [7.04, 8.724, 6.23], [5.245, 4.384, 13.131], [8.919, 0.375, 12.758], [8.46, 1.379, 8.412], [5.411, 3.577, 9.985], [7.151, 10.384, 10.528], [4.424, 7.41, 6.976], [8.268, 7.061, 11.631], [5.634, 8.903, 5.426], [5.659, 5.525, 12.155], [5.908, 0.844, 11.073], [9.16, 6.843, 7.769], [8.917, 5.226, 5.718], [3.201, 1.743, 10.015], [7.958, 7.282, 10.063], [3.354, 1.25, 6.907], [6.888, 8.104, 7.752], [0.813, 4.27, 11.532], [7.098, 3.296, 6.135], [4.581, 2.198, 6.396], [8.854, 0.055, 7.562], [0.86, 10.16, 13.65], [3.095, 10.166, 15.168], [1.863, 7.658, 7.853], [7.222, 6.081, 12.346], [4.656, 6.843, 12.217], [10.243, 0.829, 13.668], [8.114, 7.74, 5.483], [8.328, 1.453, 24.242], [6.387, 1.404, 18.497], [4.253, 5.202, 20.075], [5.519, 1.45, 24.292], [8.329, 4.955, 24.24], [7.197, 8.293, 20.666], [0.589, 3.202, 22.48], [3.084, 8.451, 24.243], [4.696, 0.009, 19.043], [-0.216, 3.663, 16.962], [0.652, 8.232, 17.603], [9.623, 10.2, 23.869], [7.177, 4.965, 20.65], [3.093, 3.323, 20.094], [3.079, 1.458, 24.238], [2.357, 9.574, 18.176], [6.956, 1.452, 22.769], [4.285, 8.202, 20.054], [3.12, 6.701, 22.283], [1.757, 4.96, 20.615], [8.335, 8.453, 24.243], [7.277, 3.436, 18.502], [9.541, 4.992, 19.614], [3.076, 4.955, 24.244], [5.518, 4.951, 24.293], [3.114, 3.208, 22.283], [5.832, 4.794, 18.926], [4.373, 6.702, 23.869], [3.982, 10.104, 17.018], [1.708, 4.953, 22.767], [8.448, 3.217, 20.157], [8.411, 6.719, 20.12], [2.888, 6.717, 20.186], [5.839, 3.202, 22.48], [9.626, 6.702, 23.864], [9.81, 2.167, 19.192], [2.118, 3.634, 18.402], [4.793, 2.876, 19.079], [7.138, 1.672, 20.485], [8.365, 3.201, 22.286], [0.582, 4.975, 18.349], [9.808, 1.605, 17.236], [6.956, 4.952, 22.769], [3.022, 10.016, 20.11], [8.368, 10.2, 22.285], [0.27, 4.952, 24.29], [-0.187, 10.07, 17.268], [6.007, 8.561, 19.047], [0.269, 1.451, 24.296], [5.525, 8.453, 24.294], [5.842, 10.201, 22.477], [4.368, 3.202, 23.867], [5.123, 8.532, 17.086], [-0.112, 6.399, 16.952], [5.844, 6.703, 22.482], [4.376, 10.2, 23.867], [0.592, 10.202, 22.481], [3.119, 10.199, 22.286], [6.93, 6.685, 18.645], [8.369, 6.703, 22.283], [1.943, 6.665, 18.406], [1.711, 8.453, 22.769], [1.705, 1.452, 22.77], [2.34, 1.42, 20.51], [5.115, 5.076, 17.129], [0.595, 6.704, 22.475], [7.165, 10.032, 18.538], [9.619, 3.201, 23.869], [7.925, 1.474, 17.063], [6.961, 8.452, 22.77], [0.276, 8.45, 24.292], [1.809, 8.465, 20.672], [9.851, 1.387, 15.079], [0.947, 5.079, 14.686], [5.157, 1.172, 16.748], [8.307, 5.283, 16.495], [7.871, 9.214, 15.819], [4.4, 6.65, 15.608], [7.003, 2.603, 14.627], [3.49, 1.965, 13.459], [9.793, 7.743, 19.107], [9.515, 10.172, 20.088], [1.386, 8.181, 15.441], [3.654, 3.3, 16.62]]}, "run_times": ["melt and quench of 2 cells with the learned potential PET-MAD, 64 runs (156 atoms): 1,880 to 4,487 s each on 4 vCPUs (AMD EPYC, Intel Xeon).", "r²SCAN relaxation, 124 runs (156 atoms): 123 to 1,184 s each on 16 vCPUs (AMD EPYC, Intel Xeon).", "HSE06 single point, 4 runs (156 atoms): 455 to 1,571 s each on 16 vCPUs (AMD EPYC, Intel Xeon)."]}